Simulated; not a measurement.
{"formula": "Ba2ScGaSe5", "space_group": "Cmc2_1", "property": "lattice thermal conductivity", "of": {"temperature_K": 600}, "method": {"name": "the phonons' Boltzmann equation with three-phonon, four-phonon and isotope scattering, and wave-like tunnelling between branches, on forces from r²SCAN+rVV10", "program": "The DFT code, phono3py 4.13 and FourPhonon 1.3, with our own scripts for the force constants", "known_error": "In our test of r²SCAN near 300 K on 44 crystals that are bonded in three dimensions, it lay typically 13% above single crystals' measured values and 50% above polycrystals', and one in ten was off by a factor of 2."}, "notes": ["The crystal is taken as perfectly ordered, and any mixing of its elements on one kind of site, as in a solid solution, would usually lower the conductivity, and greatly if their masses differ widely.", "The conductivity is a mean over directions, for the perfect lattice as it is at 0 K, whether or not that survives to this temperature.", "The force constants were fitted to the forces in 78 randomly displaced supercells, with Born charges found by perturbation theory with r²SCAN.", "The strongest bonds set the cubic forces' share, which says little of a loosely held atom.", "The carriers' medians are weighted by the heat that each mode carries, and that of the free path needn't be the product of the other two. These medians follow whichever modes still carry the heat, so more scattering can raise them.", "The carriers' speed along a direction is only its part that way, and the figures that name no direction are of the mean.", "Branches are counted from the lowest at each wavevector.", "The phonons' mesh has 390 wavevectors, and a listed mode's share of the heat is that of all its equivalent wavevectors together. The modes nearest Γ also stand for the longer waves that the mesh misses, so their shares, and those of the lowest frequencies, depend on the mesh.", "Tunnelling between branches is in the conductivity, and is left out of the shares of the heat and of the medians.", "An element's sites are numbered in the order in which the structure lists them.", "Wavevectors q are in the reciprocal axes of the conventional cell. After ≡ comes the shortest equivalent one.", "The remaining notes are on the crystal's structure and ground state.", "The gap in r²SCAN+rVV10 is typically 20 to 30% too narrow, by our tests."], "values": {"conductivity_W_per_m_K": 1.0, "conductivity_by_axis_W_per_m_K": {"a": 1.8, "b": 0.56, "c": 0.74}, "isotopically_pure_conductivity_W_per_m_K": 1.0, "conductivity_in_100_nm_grains_W_per_m_K": 0.87, "conductivity_by_axis_within_one_100_nm_grain_W_per_m_K": {"a": 1.6, "b": 0.46, "c": 0.61}, "frequency_below_which_heat_is_carried_in_100_nm_grains_cm-1": {"50%": 43, "90%": 124}, "percent_of_heat_by_the_lowest_three_branches_in_100_nm_grains": 48, "lattice_thermal_diffusivity_mm2_per_s": 0.7, "isochoric_heat_capacity_MJ_per_m3_K": 1.47, "heat_carriers": {"median_free_path_nm": 11, "median_speed_km_per_s": 1.7, "median_lifetime_ps": 5.4, "percent_of_heat_capacity_that_carries_half_the_heat": 1.2}, "heat_carriers_along_the_best_direction": {"median_speed_km_per_s": 1.4, "median_lifetime_ps": 4.4, "percent_of_heat_capacity_that_carries_half_the_heat": 1.6}, "heat_carriers_along_the_worst_direction": {"median_speed_km_per_s": 1.4, "median_lifetime_ps": 12, "percent_of_heat_capacity_that_carries_half_the_heat": 0.17}, "frequency_below_which_heat_is_carried_cm-1": {"50%": 37, "90%": 106}, "percent_of_heat_by_frequency_cm-1": {"0 to 20": 23, "20 to 40": 31, "40 to 60": 18, "60 to 80": 10, "80 to 100": 7, "100 to 120": 3, "120 to 140": 2, "140 to 160": 1, "160 to 180": 0, "over 180": 5}, "percent_of_heat_by_branch": {"1": 21, "2": 17, "3": 17, "4": 8, "5": 4, "6": 2, "7 to 54": 30}, "modes_that_carry_the_most_heat": [{"branch": 1, "at": "q = (1/13, 0, 1/5)", "equivalent_wavevectors": 4, "frequency_cm-1": 16, "speed_km_per_s": 2.1, "lifetime_ps": 42, "percent_of_heat": 2.9}, {"branch": 3, "at": "q = (1/13, 0, 0)", "equivalent_wavevectors": 2, "frequency_cm-1": 26, "speed_km_per_s": 4.0, "lifetime_ps": 16, "percent_of_heat": 2.7}, {"branch": 3, "at": "q = (0, 0, 1/5)", "equivalent_wavevectors": 2, "frequency_cm-1": 18, "speed_km_per_s": 3.3, "lifetime_ps": 30, "percent_of_heat": 2.6}, {"branch": 3, "at": "q = (0, 1/3, 1/5)", "equivalent_wavevectors": 4, "frequency_cm-1": 26, "speed_km_per_s": 3.1, "lifetime_ps": 13, "percent_of_heat": 2.0}, {"branch": 4, "at": "q = (1/13, 1/3, 1/5)", "equivalent_wavevectors": 8, "frequency_cm-1": 39, "speed_km_per_s": 3.5, "lifetime_ps": 5.3, "percent_of_heat": 1.9}, {"branch": 2, "at": "q = (1/13, 1/3, 1/5)", "equivalent_wavevectors": 8, "frequency_cm-1": 21, "speed_km_per_s": 2.0, "lifetime_ps": 17, "percent_of_heat": 1.9}, {"branch": 3, "at": "q = (1/13, 1/3, 0)", "equivalent_wavevectors": 4, "frequency_cm-1": 33, "speed_km_per_s": 3.7, "lifetime_ps": 7.8, "percent_of_heat": 1.8}, {"branch": 3, "at": "q = (0, 1/3, 0)", "equivalent_wavevectors": 2, "frequency_cm-1": 19, "speed_km_per_s": 3.0, "lifetime_ps": 20, "percent_of_heat": 1.8}], "heat_capacity_weighted_anharmonic_linewidth_percent_of_frequency": 3.7, "cubic_forces_at_classical_thermal_displacements_percent_of_harmonic": 28, "four_phonon_percent_of_heat_carrying_phonons_scattering": 13, "tunnelling_percent_of_conductivity": 18}, "structure": {"cell": {"a": 4.107, "b": 18.608, "c": 13.159}, "sites": [["Ba", "4a", 0, 0.1216, 0], ["Ba", "4a", 0, 0.131, 0.3673], ["Sc", "4a", 0, 0.2073, 0.6631], ["Ga", "4a", 0, 0.4395, 0.2556], ["Se", "4a", 0, 0.05, 0.6501], ["Se", "4a", 0, 0.296, 0.0307], ["Se", "4a", 0, 0.3122, 0.3079], ["Se", "4a", 0, 0.3459, 0.6813], ["Se", "4a", 0, 0.5008, 0.4118]], "relaxed_in": "r²SCAN+rVV10", "starting_structure": "a calculated one from the Alexandria database"}, "ground_state": {"method": "r²SCAN+rVV10", "program": "dft", "energy_above_hull_meV_per_atom": 4, "magnetic_order": "none"}, "notes_on_the_results": {"notes": ["The conductivity would be 13% higher without four-phonon scattering, and 1% lower in the relaxation-time approximation.", "Our own correction for the longest sound waves, which phono3py's mesh samples poorly, gives 10% of the conductivity.", "The grains' walls are taken to scatter every phonon. The conductivity in grains includes 0.18 W/(m K) of tunnelling, which was calculated again with the walls' scattering added to the modes' widths. The values by axis within one grain include tunnelling.", "Tunnelling isn't calculated again for the mean values without four-phonon scattering and with one isotope of each element, but is held at 0.18 W/(m K).", "By the fitted force constants, the lowest optical mode at Γ is 33 cm⁻¹, with 54% of its kinetic energy on Se (20% on Se1 and 13% on Se2) and 33% on Ba (17% on Ba1 and 17% on Ba2); and the lowest mode of the waves that double the cell, at the zone-boundary point q = (1, 0, 0) ≡ (0, 1, 0), is 22 cm⁻¹, moving the atoms mostly along c, with 52% of its kinetic energy on Ba (30% on Ba2 and 22% on Ba1) and 40% on Se (14% on Se4 and 13% on Se2). Under 40 cm⁻¹ the fit can be off by tens of cm⁻¹, and can hide a weak instability. A mode can be low because its atoms are heavy, so these shares needn't show which atom is held most loosely.", "A separate calculation of its harmonic spectrum, by frozen waves, found no imaginary mode at its own wavevectors."]}, "run_times": {"this_property": ["Drawing of randomly displaced supercells: 2 s on 4 vCPUs (AMD EPYC).", "r²SCAN+rVV10 single point, 82 runs: from 13 s (72 atoms, 4 k-points) to 2.3 min (90 atoms, 2×2×2 k-mesh) on 16 vCPUs, summing to 43 min.", "r²SCAN DFPT permittivity and Born charges with their ground state (18 atoms, 40 k-points, further k-points of its own for the field's response): 79 s on 16 vCPUs (Intel Xeon).", "phono3py and FourPhonon, phonon Boltzmann transport with three-phonon scattering and randomly sampled four-phonon processes, after a fit of force constants to given forces (18 atoms, 390 three-phonon q-points): 5.2 min on 16 vCPUs (AMD EPYC).", "Together these used 13 vCPU-hours."]}}